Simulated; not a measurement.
{"formula": "CsCrP2O2Se4S", "space_group": "C2", "property": "magnetic ground state among collinear orders", "method": {"name": "r²SCAN+rVV10", "program": "dft", "known_error": "On insulators without a U in our tests, it told rightly whether a magnet has a net moment or is an antiferromagnet in 124 of 135, missed measured ordered moments by 0.4 μB on average, and gave an order to 9 of 22 that really have none. Its competing phases and elements may have used any of our builds. Put on one zero, their energies agreed within 0.13 meV per atom in nine of ten, but about one magnetic run in fifty ended in another state."}, "notes": ["The moments are spins alone, and a site's is that within a sphere whose radius is about 0.4 of its atom's shortest bond.", "Without a U, the gap in r²SCAN+rVV10 of a compound with moments on an open d shell can be several times too narrow."], "caution": "Some of these results are doubtful; see the notes after them.", "structure": {"cell": {"a": 9.237, "b": 13.642, "c": 4.226, "beta": 93.69}, "sites": [["Cs", "2a", 0, 0, 0], ["Cr", "2b", 0, 0.7389, 0.5], ["P", "4c", 0.2085, 0.29, 0.3051], ["O", "4c", 0.1558, 0.8428, 0.5298], ["Se", "4c", 0.1224, 0.417, 0.9758], ["Se", "4c", 0.1849, 0.6648, 0.9242], ["S", "2b", 0, 0.2383, 0.5]], "relaxed_in": "r²SCAN+rVV10", "starting_structure": "a calculated one from the Open Quantum Materials Database"}, "values": {"magnetic_order": "antiferromagnetic", "kind_of_order_is_decided_in_this_method": true, "net_moment_μB_per_formula_unit": 0.0, "site_moments_μB": {"Cr": [3.0, -3.0], "P": [0.03, -0.03], "S": [0.12, -0.12]}, "list_of_orders": [{"order": "the ground state's order (spins opposed in all of the Cr–Cr pairs at 4.26 Å and all at 8.24 Å)", "energy_meV_per_magnetic_atom": -6.1}, {"order": "spins opposed in all of the Cr–Cr pairs at 4.26 Å and none at 8.24 Å", "energy_meV_per_magnetic_atom": -5.1}, {"order": "parallel spins", "energy_meV_per_magnetic_atom": 0}, {"order": "spins opposed in none of the Cr–Cr pairs at 4.26 Å and all at 8.24 Å", "energy_meV_per_magnetic_atom": 0.7}]}, "ground_state": {"method": "r²SCAN+rVV10", "program": "dft", "energy_above_hull_meV_per_atom": 377}, "notes_on_the_results": {"notes": ["By their coarse meshes of k-points, the list's energies can be several meV off.", "The crystal's relaxation moved far from the starting structure.", "Started from a learned potential's guess instead, DFT relaxes the crystal into another form, with space group C2 and 25.01 Å³ per atom, which is 192 meV per atom lower, and which the energy above the hull doesn't count. That form is antiferromagnetic, with moments of up to 2.56 μB within atomic spheres.", "Spins are opposed in all of the Cr–Cr pairs at 4.23 Å.", "This is the lowest state found from 12 collinear starts. The list's distances and energies, per Cr, are from rougher runs with fewer k-points, on the structure relaxed from parallel spins. With the two compared states relaxed and with the full k-points, this state lies 14.8 meV per Cr below parallel spins. The list leaves out further states, from +11.5 up. In the list, the states at 0 and +0.7 are metals."]}}